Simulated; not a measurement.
{"formula": "ZnBeSi2N4", "space_group": "I-4", "property": "point defect", "of": {"defect": "Ni on Zn's site"}, "method": {"name": "r²SCAN supercell at one k-point, searched from several starting structures in PBEsol, corrected for its size, and set against HSE06's band edges", "program": "VASP 6.6.1, with our DFT code for the band edges and the permittivity, and pydefect 0.10.1 for the correction", "known_error": "Twenty-nine levels of Ti to Cu, nearly all in tetrahedral semiconductors, were 0.2 eV from measured ones on average, but both in gaps of over 3.5 eV were 0.8 too high; formation energies were 0.5 eV off for Schottky and Frenkel pairs, nearly all in halides, and a like calculation of neutral oxygen vacancies was 0.8 eV off."}, "notes": ["Charges from +2 to −2 were calculated, in a supercell of 96 atoms whose images lie 9.9 Å apart. There, at one mean-value k-point, away from Γ, VASP relaxed 22 defect structures with PBEsol, and then, with r²SCAN, the best at each charge that the defect held. A relaxation stops, often at its first step in the second functional, once it is predicted to gain under 4 meV more in the first or 8 meV in the second, and that gain is counted. One that runs out of steps may have up to 50 meV left. The size correction (after Kumagai and Oba) uses a static permittivity of 8.7 to 9.1 by axis.", "Aligned by the mean electrostatic potential, HSE06's valence-band top lies 0.75 eV below r²SCAN's, and its conduction-band bottom 0.01 eV below r²SCAN's, whose gap is 4.04 eV with the supercell's settings. Unless it is said below, a deep level stays put while those edges move, so its depth changes by that edge's shift.", "Where Ni has a partly filled d or f shell, its levels are less sure, since r²SCAN misplaces such a shell.", "An electron that might trap itself beside it wasn't sought. Only the nearest neighbours are listed, so longer bonds may be left out. HSE06 often makes so wide a gap too narrow, by a few tenths of an eV or, in the widest, by over 2 eV, so levels may lie further from one edge or both than is given, and one just inside the true gap may be missed. The edges' error also passes into the formation energies of charged states, and of those with a shallow or localised carrier.", "The remaining notes are on the crystal's structure and ground state.", "The gap in r²SCAN is typically 20 to 30% too narrow, by our tests."], "caution": "Some of these results are doubtful; see the notes after them.", "values": {"host_band_gap_eV": 4.79, "stable_charges": [1, 0, -1], "transition_levels": [{"charges": "+1/0", "above_valence_band_eV": 1.6, "below_conduction_band_eV": 3.18}, {"charges": "0/-1", "above_valence_band_eV": 3.64, "below_conduction_band_eV": 1.14}], "formation_energy_with_fermi_level_at_valence_band_top_eV": {"+1": 0.09, "0": 1.69, "-1": 5.33, "-2": 10.19}, "formation_energy_with_fermi_level_in_mid_gap_eV": 1.69, "growth_for_these_energies": {"favours_the_defect": "most", "chemical_potentials_from_elements_at_0_K_eV": {"Ni": -0.32, "Zn": -0.19}, "in_equilibrium_with": ["the phases into which the crystal would decompose, in its place", "N₂ gas at 1000 K and 1 bar", "solid ZnSiN₂ from the Materials Project", "solid Si₃N₄ from the Materials Project", "solid NiZn from the Materials Project"]}, "unpaired_electrons": {"+1": 3, "0": 2, "-1": 1}, "capture_of_a_carrier": {"charge_before": 1, "captures": "electron", "zero_phonon_line_eV": 3.18, "relaxation_energy_eV": 0.5, "mean_phonon_energy_meV": 90, "huang_rhys_factor": 5.6, "classical_barrier_to_nonradiative_capture_eV": 3.58, "emission_peak_if_radiative_eV": 2.68, "emission_width_at_300_K_eV": 0.52}}, "structure": {"cell": {"a": 4.24, "c": 8.256}, "sites": [["Zn", "2a", 0, 0, 0], ["Be", "2c", 0, 0.5, 0.25], ["Si", "2b", 0, 0, 0.5], ["Si", "2d", 0, 0.5, 0.75], ["N", "8g", 0.219, 0.2311, 0.6336]], "relaxed_in": "r²SCAN", "starting_structure": "a calculated one from the Open Quantum Materials Database"}, "ground_state": {"method": "r²SCAN", "program": "our DFT code", "energy_above_hull_meV_per_atom": 51, "magnetic_order": "none"}, "notes_on_the_results": {"notes": ["At a charge of 0, with two unpaired electrons and 84% of the atoms' spin on one Ni, it has 4 N at 1.96 to 1.99 Å, where Zn had 4 N at 1.98 Å. At a charge of −1, with one unpaired electron and 92% of the atoms' spin on one Ni, it has 4 N at 2.01 Å, where Zn had 4 N at 1.98 Å. At a charge of +1, with three unpaired electrons and 67% of the atoms' spin on one Ni, it has 4 N at 1.93 Å, where Zn had 4 N at 1.98 Å.", "These energies put the crystal 51 meV per atom above its competing phases of other formulas, so it is taken as level with them, which narrows the chemical potentials' range or fixes them.", "At a charge of +1 the defect can capture an electron from the conduction-band bottom, which frees 3.18 eV. The atoms then move, by 1.0 amu^½ Å in mass-weighted distance, and give 0.50 eV to phonons, so the emission peaks at 2.68 eV. Of that relaxation, 0.21 eV is the correction for the cell's size, mostly for the ions' polarisation beyond it. The motion and its forces are only those within the cell. By the forces that set off that motion, the phonons' mean energy is 90 meV, and so the Huang–Rhys factor is 5.6. That makes the band 0.50 eV wide at half its height in the cold, and 0.52 eV at 300 K. The two states' parabolas cross 3.6 eV up, which is the classical barrier to capture without light. Any error in HSE06's gap passes into these energies. Stiff modes rule the phonons' mean energy, so the Huang–Rhys factor is a lower bound. This isn't the light of a transition within Ni's own d or f shells, which wasn't calculated. In our tests in GaN, this method's emission peaks were 0.15 to 0.9 eV too low.", "N₂ is taken as no richer than at 1000 K and 1 bar, and all else is at 0 K. No growth is in equilibrium with so unstable a crystal. Its own atoms' chemical potentials are on average 0.05 eV higher than those that are used, and one element's may be many times that, which would shift the formation energies, but not the levels."]}, "run_times": {"this_property": ["Our DFT code, r²SCAN single point (8 atoms, 128 k-points): 6 s on 4 vCPUs (Intel Xeon Platinum 8259CL).", "Our DFT code, HSE06 single point with band energies (8 atoms, 75 k-points, bands at 3 k-points): 19 s on 16 vCPUs (AMD EPYC).", "Our DFT code, r²SCAN single point with band energies (8 atoms, 245 k-points, bands at 4 k-points): 7 s on 4 vCPUs (AMD EPYC).", "Our DFT code, r²SCAN DFPT Γ-point phonons, permittivity and Born charges with their ground state (8 atoms, 128 k-points, further k-points of its own for the field's response): 12 s on 16 vCPUs (AMD EPYC).", "pydefect, finite-size charge corrections, 22 runs: 2 to 3 s each on 4 vCPUs, summing to 52 s.", "Its runs, timed or not, include those on the perfect crystal, and any on an element, but not those behind its hull of competing phases."]}}